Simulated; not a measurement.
{"formula": "KAg2CuCl6", "space_group": "P1", "property": "orbital make-up of the electronic states", "method": {"name": "r²SCAN+U+rVV10 (U = 3 eV on Cu), with Löwdin's projections of the states", "program": "our DFT code", "known_error": "In our tests on eleven compounds of Cr to Ni, VASP's U, which acts on other orbitals than our DFT code's, gave the d states 1 to 9 points more of the valence edge, in one made the lowest empty state another band's, and moved the d states' centre up by up to 0.4 eV and the anion's p down by up to 0.6 in the five where those were compared, while another choice of orbitals often changes a share by 10 to 60% of itself."}, "notes": ["Our DFT code projects the states on free atoms' orbitals, made orthogonal by Löwdin's method, and our own script averages over energy, so counts and shares are approximate.", "A shell's centre is the mean energy of the middle 80% of its filled states, over all its element's atoms, and its marks are the means around their 10% and 90% points. Its count includes its share of the bonds, so a formally empty shell has one too.", "Energies are from the Fermi level, and states are counted down to −12 eV, or −17 for K 3p and Cl 3p. A shell may have gaps between its marks, so its centre is a mean and needn't be a level. Weight in a distant band can pull a mark far out, and the centre too.", "The U lowers the filled states of the shell that it acts on and raises the empty ones, so these figures depend on its size.", "Densities of states are of both spins, and are converged to about 5%, except beside narrow peaks and in dips. Those at the Fermi level are averaged over about 0.1 eV, so beside a steep edge they take in its tail.", "The empty d shell of K isn't projected on, though those of Ca, Sr and Ba are. So the other atoms' figures take in part of that weight, and can read up to about a fifth higher than they would beside one of those three.", "The rest of the states lies in shells that aren't named, such as most elements' outer s, or in no orbital, as between the atoms. Most metals' empty p shells aren't projected on, so their neighbours' counts and shares take in part of that weight.", "The remaining notes are on the crystal's structure and ground state.", "r²SCAN+U+rVV10 can choose the wrong magnetic order, or give one to a crystal that really has none."], "caution": "The crystal's structure or ground state is in some doubt; see the notes after the results.", "structure": {"cell": {"a": 6.719, "b": 6.565, "c": 6.836, "alpha": 60.59, "beta": 88.47, "gamma": 69.11}, "sites": [["K", "1a", 0, 0, 0], ["Ag", "1a", 0.3087, 0.4404, 0.7781], ["Ag", "1a", 0.799, 0.4262, 0.3308], ["Cu", "1a", 0.4446, 0.0959, 0.3698], ["Cl", "1a", 0.0662, 0.4807, 0.0706], ["Cl", "1a", 0.2391, 0.9276, 0.6112], ["Cl", "1a", 0.4558, 0.8849, 0.184], ["Cl", "1a", 0.5779, 0.197, 0.6102], ["Cl", "1a", 0.6074, 0.3331, 0.0924], ["Cl", "1a", 0.9613, 0.5514, 0.5493]], "relaxed_in": "r²SCAN+U+rVV10 (U = 3 eV on Cu)", "starting_structure": "a calculated one from the Alexandria database"}, "values": {"filled_shells": {"K 3p": {"electrons_per_atom": 6.0, "centre_eV": -12.43, "lower_mark_eV": -12.5, "upper_mark_eV": -12.4}, "Ag 4d": {"electrons_per_atom": 9.7, "centre_eV": -2.88, "lower_mark_eV": -4.5, "upper_mark_eV": -1.1}, "Cu 3d": {"electrons_per_atom": 9.3, "centre_eV": -4.08, "lower_mark_eV": -5.6, "upper_mark_eV": -2.3}, "Cl 3p": {"electrons_per_atom": 5.6, "centre_eV": -2.74, "lower_mark_eV": -4.9, "upper_mark_eV": -1.0}}, "states_at_the_fermi_level_per_eV_per_atom": 0.3, "mean_states_per_eV_per_atom_in_ranges_from_the_fermi_level": {"−1.5 to 0 eV": 0.72, "−0.3 to 0 eV": 0.33, "0 to 0.3 eV": 0.22, "0 to 1.5 eV": 0.13}, "shares_at_the_fermi_level_percent": {"Cl 3p": 58, "Ag 4d": 37, "Cu 3d": 2, "the rest": 3}, "states_at_the_fermi_level_per_eV_per_atom_of_its_element": {"Ag 4d": 0.56, "Cu 3d": 0.05, "Cl 3p": 0.29}}, "ground_state": {"method": "r²SCAN+U+rVV10", "program": "our DFT code", "energy_above_hull_meV_per_atom": 53, "magnetic_order": "ferromagnetic", "kind_of_order_is_decided_in_this_method": false}, "notes_on_the_results": {"notes": ["Within 1.5 eV of the Fermi level the density of states, per eV and atom and averaged over about 0.1 eV, is highest (1.65) at the lower end of that range. Within 1.5 eV of the Fermi level it is lowest (0.000) at the upper end of that range.", "The remaining notes are on the crystal's structure and ground state.", "The magnetic order is undecided, since the lowest states are too close to rank with confidence.", "The electrons with a U may settle in several states, and this is the lowest that a search found in this cell.", "The crystal comes out as a metal with its U, which suits insulators: a U favours moments, and an order of charges or orbitals that would open a gap can be missed."]}, "run_times": {"this_property": ["Our DFT code, r²SCAN+U+rVV10 single point with density of states (10 atoms, 252 k-points, 1,452-point k-mesh for the density of states, spin-polarised): 2.9 min on 16 vCPUs (AMD EPYC)."]}}